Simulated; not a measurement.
{"formula": "EuAuAl", "space_group": "Pnma", "property": "orbital make-up of the electronic states", "method": {"name": "r²SCAN, with Löwdin's projections of the states", "program": "our DFT code", "known_error": "In our tests on 61 crystals, our DFT code and VASP agreed within 0.05 eV on a centre and 1 point on a share nine times in ten, but another choice of orbitals often changes a share by 10 to 60% of itself, and typically moves a centre by 0.1 eV, or by 0.3 for an early metal's d and 0.7 for a metal's p."}, "notes": ["Our DFT code projects the states on free atoms' orbitals, made orthogonal by Löwdin's method, and our own script averages over energy, so counts and shares are approximate.", "A shell's centre is the mean energy of the middle 80% of its filled states, over all its element's atoms, and its marks are the means around their 10% and 90% points. Its count includes its share of the bonds, so a formally empty shell has one too.", "Energies are from the Fermi level, and states are counted down to −12 eV, or −17 for Eu 5d and Al 3p. A shell may have gaps between its marks, so its centre is a mean and needn't be a level. Weight in a distant band can pull a mark far out, and the centre too.", "Densities of states are of both spins, and are converged to about 5%, except beside narrow peaks and in dips. Those at the Fermi level are averaged over about 0.1 eV, so beside a steep edge they take in its tail.", "The rest of the states lies in shells that aren't named, such as most elements' outer s, or in no orbital, as between the atoms. Most metals' empty p shells aren't projected on, so their neighbours' counts and shares take in part of that weight.", "The d shell of Eu is wide enough to take in part of the neighbours' states, so its weight in the filled states and at the Fermi level can be too high.", "These states are calculated without spin–orbit coupling, which would split Au 5d and Eu 4f.", "The remaining notes are on the crystal's structure and ground state.", "r²SCAN puts Eu's filled 4f levels too high, which narrows the gap of a compound of divalent Eu or closes it, and its volume can be 5% too small.", "r²SCAN can choose the wrong magnetic order in a metal."], "caution": "The crystal's structure or ground state is in some doubt; see the notes after the results.", "structure": {"cell": {"a": 7.517, "b": 4.625, "c": 7.715}, "sites": [["Eu", "4c", 0.0151, 0.25, 0.1831], ["Au", "4c", 0.2984, 0.25, 0.8925], ["Al", "4c", 0.1576, 0.25, 0.5728]], "relaxed_in": "r²SCAN", "starting_structure": "a calculated one from the Materials Project"}, "values": {"filled_shells": {"Eu 5d": {"electrons_per_atom": 1.8, "centre_eV": -2.89, "lower_mark_eV": -6.5, "upper_mark_eV": -0.4}, "Eu 4f": {"electrons_per_atom": 6.8, "centre_eV": -0.39, "lower_mark_eV": -0.6, "upper_mark_eV": -0.3}, "Au 5d": {"electrons_per_atom": 9.5, "centre_eV": -5.25, "lower_mark_eV": -5.9, "upper_mark_eV": -4.5}, "Al 3p": {"electrons_per_atom": 2.2, "centre_eV": -2.62, "lower_mark_eV": -6.0, "upper_mark_eV": -0.4}}, "states_at_the_fermi_level_per_eV_per_atom": 0.57, "mean_states_per_eV_per_atom_in_ranges_from_the_fermi_level": {"−1.5 to 0 eV": 1.99, "−0.3 to 0 eV": 1.54, "0 to 0.3 eV": 0.61, "0 to 1.5 eV": 0.47}, "shares_at_the_fermi_level_percent": {"Eu 4f": 33, "Al 3p": 27, "Eu 5d": 26, "Au 5d": 3, "the rest": 11}, "states_at_the_fermi_level_per_eV_per_atom_of_its_element": {"Eu 5d": 0.44, "Eu 4f": 0.57, "Au 5d": 0.059, "Al 3p": 0.46}}, "ground_state": {"method": "r²SCAN", "program": "our DFT code", "energy_above_hull_meV_per_atom": 0, "magnetic_order": "antiferromagnetic"}, "notes_on_the_results": {"notes": ["Within 1.5 eV of the Fermi level the density of states, per eV and atom and averaged over about 0.1 eV, is highest (8.58) at −0.40 eV. It stays above half of that from −0.53 to −0.28 eV. Within 1.5 eV of the Fermi level it is lowest (0.29) at +1.20 eV.", "The remaining notes are on the crystal's structure and ground state.", "Learned potentials relaxed some other structures of this formula and put them higher, and DFT didn't calculate them, so one may still be lower.", "In its magnetic order, a distortion strains the crystal by up to 0.3%, which is averaged out in the structure that is given.", "Spin–orbit coupling takes the ground state's density of states at the Fermi level from 0.57 to 0.86 per eV per atom. So large a change may come from a sharp peak, and is then unreliable."]}, "run_times": {"this_property": ["Our DFT code, r²SCAN single point with density of states (24 atoms, 100 k-points, 567-point k-mesh for the density of states, spin-polarised): 3.8 min on 16 vCPUs (AMD EPYC)."]}}